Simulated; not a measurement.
{"formula": "Li5ReO6", "space_group": "C2/m", "property": "doping limits", "method": {"name": "r²SCAN supercells of the charged native defects, at one k-point, corrected for their size, and set against HSE06's band edges", "program": "VASP 6.6.1, with our DFT code for the band edges and the permittivity, and pydefect 0.10.1 for the correction", "known_error": "Where two crystals' limits differed by 0.75 eV or more, the one with the lower value had reached the higher measured carrier density in 26 of 26 p-type pairs, mostly against three oxides, and 36 of 47 n-type ones, and in wide gaps the limits can be too hopeful by 0.7 eV or more."}, "notes": ["The limits are from vacancies of Li, Re and O; the vacancy of a whole ReO₆ ion; interstitial Li, Re and O; the antisites O on Li, O on Re, Li on O, Re on O, Re on Li and Li on Re. Net charges are in brackets, with any spin. With its electrons paired, each is taken at its usual charges, or, if it has none, at growing charges of both signs, up to one that is too great for it, and beyond 4 only as far as its ions' full charges lead. Unpaired electrons are tried where one of those states has a level for them. A listed state needn't be the defect's stable one anywhere in the gap, and at a high charge may include carriers that the host traps beside it. No molecular ion was calculated as an interstitial. The supercell has 96 atoms, and its images lie 10.0 Å apart. There, at one mean-value k-point, away from Γ, VASP relaxed 118 defect structures with PBEsol, and then, with r²SCAN, each defect's best at each charge that it held. A relaxation stops, often at its first step in the second functional, once it is predicted to gain under 4 meV more in the first or 8 meV in the second, and that gain is counted. One that runs out of steps may have up to 50 meV left. The size correction (after Kumagai and Oba) uses a static permittivity of 18 to 25 by axis.", "A limit is the Fermi level at which the first of these native defects costs nothing, and says nothing of whether a dopant dissolves or is shallow.", "The remaining notes are on the crystal's structure and ground state.", "The gap in r²SCAN is typically 20 to 30% too narrow, by our tests."], "caution": "Some of these results are doubtful; see the notes after them.", "values": {"host_band_gap_eV": 3.6, "p_type_limit_above_valence_band_eV": 1.6, "n_type_limit_below_conduction_band_eV": -1.18, "growth_for_these_limits": "the best for each doping", "are_only_lower_bounds": true}, "structure": {"cell": {"a": 5.029, "b": 8.676, "c": 4.997, "beta": 110.03}, "sites": [["Li", "2a", 0, 0, 0], ["Li", "4g", 0, 0.3233, 0], ["Li", "4h", 0, 0.1663, 0.5], ["Re", "2d", 0, 0.5, 0.5], ["O", "4i", 0.2717, 0, 0.7266], ["O", "8j", 0.2304, 0.3468, 0.734]], "relaxed_in": "r²SCAN", "starting_structure": "a measured one from the Crystallography Open Database"}, "ground_state": {"method": "r²SCAN", "program": "our DFT code", "energy_above_hull_meV_per_atom": 0, "magnetic_order": "none"}, "notes_on_the_results": {"notes": ["Aligned by the mean electrostatic potential, HSE06's valence-band top lies 0.75 eV below r²SCAN's, and its conduction-band bottom 0.28 eV above r²SCAN's, whose gap is 2.57 eV with the supercell's settings. These values leave out spin–orbit coupling, which narrows the ground state's gap by 0.08 eV. HSE06 can make a gap this wide too narrow, and both limits too hopeful. In our tests the limits were up to 0.7 eV too hopeful in main-group oxides and nitrides, and the gaps fell shortest in salts, while those of titanates and a tantalate were about right. The chemical potentials are bounded by the crystal's competing phases, calculated in our DFT code with r²SCAN at 0 K, and by O₂ at 1000 K and 1 bar, with free energies from CODATA and the NIST-JANAF tables. Any lower form of its own formula is ignored.", "p-type limit: 1.60 eV, counted from the valence-band top into the gap. With the Fermi level there, the O vacancy (2+) costs nothing. This is in the growth that favours p-type doping most, with chemical potentials, counted from the elements at 0 K, of −2.42 eV for Li, −7.02 eV for Re and −1.10 eV for O, in equilibrium with O₂ gas at 1000 K and 1 bar and solid Li₂O from the Materials Project.", "In that growth, with the Fermi level at the valence-band top, the formation energies, in the order in which the donors would pin it, are −3.20 eV for the O vacancy (2+), −1.44 eV for interstitial Li (+), −6.77 eV for the ReO₆ vacancy (5+), −3.84 eV for Li on O (3+), −6.83 eV for Re on Li (6+), −5.43 eV for Re on Li (5+, spin 1/2), −5.53 eV for interstitial Re (6+, spin 1/2), −5.96 eV for interstitial Re (7+), −6.07 eV for Re on O (8+, spin 1/2), −3.36 eV for Re on O (7+), −2.21 eV for Re on O (6+, spin 1/2), −0.34 eV for the O vacancy (+, spin 1/2), 0.01 eV for Re on O (5+, spin 1), 0.77 eV for O on Li (3+), 1.30 eV for O on Li (2+, spin 1/2), 3.03 eV for Re on O (4+, spin 3/2), 3.69 eV for O on Re (3+), 5.53 eV for Re on O (3+, spin 1), 4.04 eV for O on Re (2+, spin 1/2), 2.56 eV for O on Li (+), 7.84 eV for Re on O (2+, spin 1/2), 7.69 eV for O on Re (+, spin 2) and 10.97 eV for Re on O (+). For a lower form of Re on O (3+, spin 1) and a lower form of Re on O (5+, spin 1) there is only a rough estimate from PBEsol, by which each would pin the Fermi level later. Around the O vacancy (2+), its nearest Re (at first 1.87 Å away) moves about 0.3 Å outwards, and its 5 nearest Li (at first 2.04 to 2.24 Å away) move about 0.25 Å outwards.", "n-type limit: −1.18 eV, counted from the conduction-band bottom into the gap, and so inside the band. Only with the Fermi level there would the Li vacancy (−) cost nothing. This is in the growth that favours n-type doping most, with chemical potentials, counted from the elements at 0 K, of −1.42 eV for Li, 0.00 eV for Re and −3.11 eV for O, in equilibrium with elemental Re and solid Li₂O from the Materials Project.", "In that growth, with the Fermi level at the conduction-band bottom, the formation energies, in the order in which the acceptors would pin it, are 1.18 eV for the Li vacancy (−), 10.09 eV for Li on Re (6−), 9.65 eV for Li on Re (5−, spin 1/2), 14.62 eV for the Re vacancy (7−), 13.81 eV for the Re vacancy (6−, spin 1/2), 6.05 eV for interstitial O (2−), 16.16 eV for O on Re (5−), 15.68 eV for O on Re (4−, spin 1/2), 15.52 eV for O on Re (3−, spin 1), 6.26 eV for O on Li (−), 15.53 eV for O on Re (2−, spin 1/2) and 16.36 eV for O on Re (−, spin 1). Where a defect costs more at a greater charge, by these energies it never takes that charge with the Fermi level in the gap. Around the Li vacancy (−), its 6 nearest O (at first 2.04 to 2.07 Å away) move about 0.05 Å outwards.", "Li on O (+), Li on O (2+), interstitial O (−), O on Li (3−), O on Li (2−), O on Re (7−), O on Re (6−), Li on O (−) and Re on O (−) are left out, since each doesn't hold that charge here, and gives electrons to the conduction band or to distant atoms. Whether a defect holds a charge was tested only in PBEsol or r²SCAN, so a state that is left out might be held with the Fermi level between r²SCAN's band edge and HSE06's. The n-type limit lies beyond r²SCAN's own band edge, so such a state could pin the Fermi level sooner. One of the runs for O on Re (−, spin 1) gave no usable energy, so a cheaper form may have been missed. A hole or an electron in a wide orbital that is made of a band's own states is taken to move with that band's edge from r²SCAN to HSE06. The formation energies above include that change, which is 0.28 eV for Re on O (4+, spin 3/2). Far inside a band, a charge state that wasn't calculated can form first. So may one that the defect doesn't hold at the band's edge. Such a limit can therefore be too hopeful, by up to about 1 eV.", "A self-trapped electron in the perfect crystal, which isn't counted here, costs nothing with the Fermi level 0.51 eV below the conduction-band bottom, so by this method it pins the Fermi level there first."]}, "run_times": {"this_property": ["Our DFT code, r²SCAN single point (12 atoms, 100 k-points): 5 s on 4 vCPUs (AMD EPYC).", "Our DFT code, HSE06 single point with band energies (12 atoms, 100 k-points, bands at 6 k-points): 57 s on 16 vCPUs (Intel Xeon).", "Our DFT code, r²SCAN single point with band energies (12 atoms, 6×6×6 k-mesh, bands at 4 k-points): 5 s on 4 vCPUs (AMD EPYC).", "Our DFT code, r²SCAN DFPT Γ-point phonons, permittivity and Born charges with their ground state (12 atoms, 135 k-points, further k-points of its own for the field's response): 17 s on 16 vCPUs (AMD EPYC).", "pydefect, finite-size charge corrections, 160 runs: 2 to 3 s each on 4 vCPUs, summing to 6.6 min.", "Its runs, timed or not, include those on the perfect crystal, and any on an element, but not those behind its hull of competing phases."]}}